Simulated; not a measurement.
{"formula": "Mg2FeRuGe2", "space_group": "Ibam", "property": "electric field gradients and quadrupole couplings", "method": {"name": "r²SCAN", "program": "dft", "known_error": "In our tests on 74 crystals, none a known magnet or with a U, 83 quadrupole couplings lay typically 10% from the measured ones, but small ones can be far off, and in four salts with nearly degenerate d orbitals Fe's Mössbauer splittings were mostly 1.6 to 3 times too large."}, "notes": ["The gradients are for atoms at rest. Vzz is the tensor's principal value of largest size. A coupling is the size of eQVzz/h, for the isotope's tabulated quadrupole moment Q (Stone, IAEA, INDC(NDS)-0833, 2021).", "The gradients are those of the magnetic state, whose order, uneven filling of the orbitals or slight distortion can give a site a gradient or an asymmetry that the structure's symmetry forbids. Where it makes a site's atoms differ, the largest is given. An NQR line leaves out the hyperfine field of that order, which would split it.", "The remaining notes are on the crystal's structure and ground state.", "r²SCAN puts the magnetic metals Cr, Fe and Co too low in energy beside many of their compounds, so one that has been made can seem unstable, most of all where that element is among its competing phases.", "r²SCAN can give a metal moments that are too large, or that the real one lacks, and can choose the wrong order."], "caution": "Some of these results are doubtful; see the notes after them.", "structure": {"cell": {"a": 5.492, "b": 12.565, "c": 5.798}, "sites": [["Mg", "8j", 0.2476, 0.3381, 0], ["Fe", "4a", 0, 0, 0.25], ["Ru", "4b", 0.5, 0, 0.25], ["Ge", "8j", 0.2495, 0.1184, 0]], "relaxed_in": "r²SCAN", "starting_structure": "a calculated one from the Alexandria database"}, "values": {"sites": {"Mg": {"Vzz_1e21_V_per_m2": -1.48, "asymmetry": 0.27, "Vzz_axis": "towards a neighbouring Ge", "isotope": "25Mg", "quadrupole_coupling_size_MHz": 7.1, "highest_NQR_line_MHz": 2.1}, "Fe": {"Vzz_1e21_V_per_m2": 2.71, "asymmetry": 0.4}, "Ru": {"Vzz_1e21_V_per_m2": 5.36, "asymmetry": 0.9, "isotope": "101Ru", "quadrupole_coupling_size_MHz": 59.6, "highest_NQR_line_MHz": 16.0}, "Ge": {"Vzz_1e21_V_per_m2": -3.25, "asymmetry": 0.76, "isotope": "73Ge", "quadrupole_coupling_size_MHz": 15.4, "highest_NQR_line_MHz": 2.44}}}, "ground_state": {"method": "r²SCAN", "program": "dft", "energy_above_hull_meV_per_atom": 45, "magnetic_order": "antiferromagnetic"}, "notes_on_the_results": {"notes": ["At Fe, Ru and Ge, a coarser mesh of k-points may change the gradient by up to a quarter, or by 0.04 × 10²¹ V/m² where it is small.", "Where the asymmetry is near 1, Vzz's sign and axis say little.", "The remaining notes are on the crystal's structure and ground state.", "Against the structure on which the magnetic orders were first compared, the lowest one's relaxation strains the crystal by up to 1.3% and shifts atoms by up to 0.04 Å."]}, "run_times": {"this_property": ["r²SCAN single point with electric field gradients, 2 runs (12 atoms, spin-polarised): 88 s (480 k-points) and 2.1 min (972 k-points) on 16 vCPUs (AMD EPYC)."]}}